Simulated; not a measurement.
{"formula": "Au2Ga13", "space_group": "P-1", "property": "Bader charges", "method": {"name": "r²SCAN, with Bader's analysis of the density", "program": "our DFT code", "known_error": "In our tests on over 100 crystals, our DFT code's and VASP's mean charges of an element differed by 0.01 e in the median, and by about 0.3 e at most, in perchlorates, where our DFT code's match a calculation with all the electrons."}, "notes": ["Sites are numbered by element in the order of the structure's list, and are given only where an element's atoms differ by 0.05 e or more.", "A Bader charge is not an oxidation state: in a salt it's usually smaller, and in an alloy it also counts how the atoms share the space.", "Our own script averages the atoms' charges, and gives any maximum of the density on a bond between two like atoms of a non-metal or metalloid to those atoms.", "Electrons between the atoms, as in an electride, count as an atom's unless the density has a maximum there.", "The values leave out spin–orbit coupling."], "caution": "The crystal's structure or ground state is in some doubt; see the notes after the results.", "structure": {"cell": {"a": 6.122, "b": 6.167, "c": 8.65, "alpha": 58.58, "beta": 85.39, "gamma": 81.36}, "sites": [["Au", "2i", 0.2059, 0.8173, 0.3648], ["Ga", "1a", 0, 0, 0], ["Ga", "2i", 0.0817, 0.4407, 0.6901], ["Ga", "2i", 0.1191, 0.313, 0.1566], ["Ga", "2i", 0.2079, 0.07, 0.5469], ["Ga", "2i", 0.3392, 0.6387, 0.885], ["Ga", "2i", 0.4352, 0.0718, 0.8389], ["Ga", "2i", 0.4681, 0.4232, 0.372]], "relaxed_in": "r²SCAN", "starting_structure": "a calculated one from the Alexandria database"}, "values": {"mean_charges_e": {"Au": -1.01, "Ga": 0.15}, "charges_of_unlike_sites_e": {"Ga1": 0.21, "Ga2": 0.19, "Ga3": 0.15, "Ga4": 0.28, "Ga5": -0.07, "Ga6": 0.13, "Ga7": 0.22}, "mean_basin_volumes_Å3": {"Au": 23.0, "Ga": 17.7}}, "ground_state": {"method": "r²SCAN", "program": "our DFT code", "energy_above_hull_meV_per_atom": 103, "magnetic_order": "none"}, "notes_on_the_results": {"notes": ["The remaining notes are on the crystal's structure and ground state.", "The crystal's relaxation moved far from the starting structure."]}, "run_times": {"this_property": ["Our DFT code, r²SCAN single point with Bader charges (15 atoms, 320 k-points): 42 s on 16 vCPUs (Intel Xeon)."]}}